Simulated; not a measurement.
{"formula": "Ba3La4Te8", "space_group": "C2/m", "property": "plasma frequency and Fermi velocity", "method": {"name": "r²SCAN+rVV10", "program": "The DFT code and BoltzTraP2 26.3.1", "known_error": "In our tests on 28 metals, its plasma frequencies missed the measured ones by 13% in the median and were mostly too high, most of all in the magnets Fe and FeSn, at 1.7 and 2.6 times the measured."}, "notes": ["BoltzTraP2 interpolated the bands from 282 irreducible k-points. The sums over the Fermi surface are at 300 K, without spin–orbit coupling. The plasma frequency is Drude's, unscreened. All electrons are taken to have one mean free path λ, which isn't calculated. Correlations that make electrons heavier are left out."], "values": {"plasma_frequency_eV": 2.56, "rms_fermi_velocity_1e5_m_per_s": 5.41, "resistivity_times_mean_free_path_1e-16_ohm_m2": 41.0, "lowest_plasma_frequency_eV": 2.36, "highest_plasma_frequency_eV": 2.73, "resistivity_times_mean_free_path_along_best_axis_1e-16_ohm_m2": 36.1, "resistivity_times_mean_free_path_along_worst_axis_1e-16_ohm_m2": 47.4}, "structure": {"cell": {"a": 13.325, "b": 13.363, "c": 9.349, "beta": 134.24}, "sites": [["Ba", "2a", 0, 0, 0], ["Ba", "4e", 0.25, 0.25, 0], ["La", "2b", 0, 0.5, 0], ["La", "2d", 0, 0.5, 0.5], ["La", "4f", 0.25, 0.25, 0.5], ["Te", "4g", 0, 0.2566, 0], ["Te", "4h", 0, 0.255, 0.5], ["Te", "4i", 0.2594, 0, 0.514], ["Te", "4i", 0.2678, 0, 0.018]], "relaxed_in": "r²SCAN+rVV10", "starting_structure": "a calculated one from the Alexandria database"}, "ground_state": {"method": "r²SCAN+rVV10", "program": "dft", "energy_above_hull_meV_per_atom": 79, "magnetic_order": "none"}, "notes_on_the_results": {"notes": ["The plasma frequency is 2.73 eV normal to the ab plane, 2.59 along b and 2.36 along a, with a root mean square of 2.56. On their own k-mesh, these sums have 0.34 states per eV and atom at the Fermi level.", "The resistivity times λ is 36.1 × 10⁻¹⁶ Ω m² normal to the ab plane, 41.0 along b and 47.4 along a, with a harmonic mean of 41.0."]}, "run_times": {"this_property": ["r²SCAN+rVV10 single point with band energies, 5 runs (15 atoms, 75 k-points): from 19 s (bands at 39 k-points) to 1.8 min (bands at 320 k-points) on 16 vCPUs, summing to 4.8 min.", "BoltzTraP2, band interpolation and Boltzmann transport, 3 runs (15 atoms): from 3 s (4 bands, 39 irreducible k-points) to 4 s (5 bands, 282 irreducible k-points) on 4 vCPUs (AMD EPYC), summing to 10 s.", "Together these used 78 vCPU-minutes."]}}